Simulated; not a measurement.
{"material": "amorphous SiO₂/largely crystalline HfO₂ with an oxide layer of 50% Dy and 50% Ta", "family": "dipole layers between amorphous silica and largely crystalline hafnia", "design": {"dopant": "Ta", "codopant": "Dy", "share": 50}, "added_cations_1e14_per_cm2": {"Dy": 3.63, "Ta": 3.63}, "method": "Learned potentials made this structure. NEP89 quenched the two films, and PET-MAD relaxed them, and then, with every mass set to 25 u, melted the middle of the stack at 5000 K, held it at 3200 K for 4.5 ps, cooled it to 1400 K in 9 ps and then to 100 K, and relaxed it. r²SCAN in our DFT code at 500 eV (PAW, Γ point, dipole correction) then relaxed it for up to 12 steps, towards 0.12 eV/Å. Atoms tagged 0 stayed where the potentials put them, and those tagged 2 moved as one body. The undoped stacks' and crystalline oxides' values were calculated beforehand in our DFT code, with the same PAW files. A threshold shift is the vacuum step of a blank, which is the same stack with a layer of HfO₂, less this stack's. The learned potential is poor for open 4f shells, so it melted Y in place of Dy, and only the DFT relaxation tells the two apart. There Dy is trivalent, with its 4f electrons held in the core, so their levels are left out of the gap.", "check_against_measurements": "This method missed its check: for six elements, differences between mean shifts were 0.32 V off, where 0.25 was allowed and predicting no change gives 0.44. That supports a large change's direction, and not its size. The other quantities are unchecked. Measured with Dy alone, in other stacks: about −0.25 V from a 1 nm cap, of which an unknown share reached the interface (Van Elshocht et al., Journal of Vacuum Science and Technology B 27, 209, 2009).", "limits": "There is no silicon channel, gate metal or fixed charge, and the layer was put at the interface by hand. The potentials have no explicit long-range electrostatics. PET-MAD's energies favour large dipoles more than r²SCAN's do, so it probably exaggerates differences between layers. The slab's free faces can set its gap. The melt's height is fixed by an assumed volume for each oxide, which the added thickness mostly repeats.", "note": "This is one small glass. Its step scatters from glass to glass by 0.6 to 1.2 V, depending on the layer, so only the mean of many is a prediction. A state's shares are as our DFT code divides it among the atoms, and another division would give other shares.", "caution": "Some of these results are doubtful; see the notes after them.", "zero_of_the_shifts": "The blank only adds HfO₂ to HfO₂, which should shift nothing, yet its vacuum step lies 0.26 ± 0.05 V from that of the stack with no layer, for an unknown cause. So the zero of these shifts is unsure by about that much, and those from the blank were mostly more negative than the measured ones. This layer's mean shift is negative from the blank and positive from the stack with no layer, so the calculation doesn't show which way it moves a threshold.", "threshold_shift_of_all_cells_V": {"mean": -0.116, "standard_error": 0.074, "cells": 128, "mean_from_the_stack_with_no_layer": 0.149}, "r2SCAN": {"vacuum_step_hafnia_less_silica_eV": -0.696, "slab_gap_eV": 4.01, "highest_filled_state_shares": {"O": 0.94, "Si": 0.0, "Hf": 0.06, "Dy": 0.0, "Ta": 0.0}, "lowest_empty_state_shares": {"O": 0.36, "Si": 0.0, "Hf": 0.1, "Dy": 0.01, "Ta": 0.52}, "threshold_shift_V": -1.145, "largest_force_left_eV_per_angstrom": 0.089, "dopants": {"Dy": {"effective_coordination_number": 4.75, "oxygen_bond_angstrom": 2.239, "share_of_its_oxygens_on_Si": 0.5, "share_of_its_oxygens_on_Hf": 0.38}, "Ta": {"effective_coordination_number": 5.23, "oxygen_bond_angstrom": 1.956, "share_of_its_oxygens_on_Si": 0.11, "share_of_its_oxygens_on_Hf": 0.63}}, "Si_O_Si_bridges": 42, "oxygens_on_one_Si": 12, "O_O_bonds": 0}, "structure_from_the_learned_potentials": {"cell_angstrom": [10.5, 10.5, 30.0], "elements": "O Si O Si O O Si Si O Si O Si O O O O Si O O O O Si Si O O O Si O O O O O Si O O O O Si O O O O Si O O Si Si Si O O O Si O O Si O O O O O O Si Si O O O O O Si Si Si Si O Hf O O Hf O O O Hf Hf O O O Hf O Hf O Hf O O Hf O O O O Hf O O O O O Hf Hf O O Hf Hf O O Hf Hf O Hf O O Hf O O O O O O O O Hf O Hf O Hf O O O O O O Hf O O O Hf Hf Hf O O O O Dy O Dy O O Ta Ta Dy O O O O O O Dy O Ta O Ta O", "tags": "001110000111110001010111100110010101011101101011111100110110000000000011112222222112121111212222121111112121222222222121111222211122121211112111111111111111111111111111", "positions_angstrom": [[10.264, 2.8, 5.631], [2.263, 7.018, 7.176], [4.0, 6.841, 10.762], [5.791, 9.455, 12.759], [2.71, 5.572, 12.462], [3.798, 2.827, 8.421], [10.419, 5.594, 7.671], [8.931, 3.667, 6.14], [3.517, 6.931, 6.173], [4.014, 5.397, 11.521], [4.725, 1.336, 10.335], [3.75, 2.596, 10.002], [7.733, 3.924, 11.455], [3.852, 9.331, 9.989], [2.628, 7.058, 8.756], [5.298, 7.05, 7.996], [6.586, 6.3, 8.589], [7.013, 8.718, 13.516], [7.691, 7.498, 8.654], [9.291, 6.509, 10.762], [1.378, 5.684, 6.992], [1.108, 1.925, 11.601], [7.092, 7.915, 14.928], [8.926, 2.252, 9.937], [0.591, 0.431, 11.154], [4.754, 1.205, 6.479], [3.985, 2.627, 6.816], [6.121, 9.732, 11.161], [1.492, 2.095, 13.137], [5.816, 10.239, 8.45], [1.142, 0.468, 6.261], [0.205, 3.716, 16.758], [9.658, 3.0, 8.701], [2.282, 8.476, 15.159], [2.437, 2.69, 6.268], [5.404, 5.291, 12.359], [10.167, 6.987, 8.448], [8.87, 5.971, 13.994], [4.05, 4.071, 10.593], [4.448, 8.642, 13.039], [7.506, 3.908, 5.354], [1.576, 8.357, 10.734], [5.17, 10.293, 9.982], [3.308, 9.922, 7.571], [8.575, 4.792, 15.113], [5.055, 7.336, 6.409], [0.568, 9.602, 10.179], [9.086, 7.519, 9.544], [6.538, 5.799, 10.145], [8.749, 1.92, 12.81], [9.561, 9.01, 10.037], [6.906, 5.302, 11.665], [1.452, 8.335, 6.668], [1.031, 9.946, 8.668], [3.057, 7.942, 10.065], [2.272, 2.268, 10.551], [5.306, 8.948, 6.186], [0.027, 3.251, 11.461], [7.727, 6.031, 12.839], [5.923, 6.235, 5.544], [10.247, 4.506, 8.853], [1.723, 9.815, 7.246], [6.281, 4.722, 6.115], [6.855, 5.044, 7.604], [4.933, 3.802, 6.187], [8.547, 2.899, 7.523], [9.44, 5.187, 6.45], [0.447, 2.175, 8.116], [0.943, 2.064, 6.547], [4.836, 10.209, 7.144], [2.356, 2.567, 14.451], [8.861, 2.774, 11.49], [2.12, 5.479, 18.891], [9.294, 5.215, 17.215], [0.556, 6.322, 24.583], [0.551, 8.764, 24.644], [9.305, 2.376, 24.222], [2.302, 6.371, 22.624], [4.051, 6.321, 24.581], [2.303, 1.123, 22.64], [2.302, 7.617, 24.213], [5.881, 1.242, 20.551], [6.978, 10.138, 20.967], [9.302, 9.096, 22.831], [3.172, 6.462, 16.475], [5.805, 2.376, 24.222], [0.562, 4.896, 21.038], [5.885, 8.334, 20.717], [5.798, 0.444, 13.433], [2.302, 3.883, 20.129], [5.799, 6.375, 22.623], [3.875, 2.255, 14.064], [0.555, 4.958, 23.106], [2.303, 3.841, 22.825], [7.554, 8.764, 24.646], [0.553, 3.52, 24.641], [7.1, 8.794, 16.265], [9.302, 7.619, 24.215], [9.549, 7.219, 18.509], [3.614, 5.078, 20.992], [3.865, 2.344, 20.013], [9.768, 1.958, 18.841], [8.82, 9.708, 18.73], [9.252, 6.234, 20.44], [4.053, 10.21, 23.122], [5.872, 8.716, 18.821], [9.306, 6.371, 22.627], [2.086, 4.735, 16.832], [7.554, 10.212, 23.125], [5.804, 3.846, 22.827], [7.554, 1.078, 24.599], [2.303, 2.373, 24.222], [0.553, 10.21, 23.123], [9.307, 3.842, 22.823], [7.556, 4.958, 23.104], [0.556, 1.076, 24.599], [4.051, 8.762, 24.643], [9.402, 3.125, 20.495], [4.054, 1.076, 24.598], [8.62, 7.294, 14.886], [2.428, 0.732, 18.406], [1.043, 2.362, 20.638], [0.376, 7.579, 20.627], [5.804, 9.1, 22.835], [7.556, 3.52, 24.637], [5.804, 1.127, 22.64], [5.802, 7.618, 24.213], [2.335, 4.124, 14.938], [7.571, 8.13, 18.076], [7.58, 7.354, 20.271], [4.053, 4.957, 23.106], [2.302, 9.096, 22.831], [7.609, 2.195, 20.098], [9.304, 1.122, 22.641], [7.462, 6.145, 17.406], [7.551, 6.323, 24.577], [0.58, 6.272, 16.55], [2.351, 0.777, 20.442], [1.995, 8.09, 18.731], [4.168, 10.447, 21.005], [4.052, 3.519, 24.638], [0.678, 1.738, 17.309], [2.382, 6.83, 20.451], [7.951, 1.566, 17.89], [4.01, 7.778, 20.761], [9.53, 4.63, 19.093], [4.481, 3.621, 17.07], [6.988, 1.173, 16.029], [8.536, 2.507, 14.926], [5.766, 1.352, 18.502], [3.71, 7.067, 14.249], [9.458, 1.233, 16.447], [7.868, 3.445, 17.189], [4.012, 1.951, 17.866], [1.694, 7.831, 16.762], [6.208, 4.806, 16.182], [0.711, 10.113, 20.543], [1.773, 1.68, 15.662], [4.325, 0.926, 16.337], [8.037, 4.714, 21.055], [0.535, 9.344, 17.288], [5.877, 6.775, 15.02], [0.559, 5.574, 11.529], [2.261, 3.108, 18.112], [0.047, 8.914, 19.134], [10.337, 5.78, 13.411], [5.466, 1.543, 14.884], [6.357, 3.205, 14.624]]}, "structure_after_r2SCAN": {"cell_angstrom": [10.5, 10.5, 30.0], "elements": "O Si O Si O O Si Si O Si O Si O O O O Si O O O O Si Si O O O Si O O O O O Si O O O O Si O O O O Si O O Si Si Si O O O Si O O Si O O O O O O Si Si O O O O O Si Si Si Si O Hf O O Hf O O O Hf Hf O O O Hf O Hf O Hf O O Hf O O O O Hf O O O O O Hf Hf O O Hf Hf O O Hf Hf O Hf O O Hf O O O O O O O O Hf O Hf O Hf O O O O O O Hf O O O Hf Hf Hf O O O O Dy O Dy O O Ta Ta Dy O O O O O O Dy O Ta O Ta O", "tags": "001110000111110001010111100110010101011101101011111100110110000000000011112222222112121111212222121111112121222222222121111222211122121211112111111111111111111111111111", "positions_angstrom": [[10.264, 2.8, 5.631], [2.263, 7.018, 7.176], [3.959, 6.797, 10.76], [5.723, 9.325, 12.733], [2.673, 5.544, 12.468], [3.798, 2.827, 8.421], [10.419, 5.594, 7.671], [8.931, 3.667, 6.14], [3.517, 6.931, 6.173], [3.968, 5.356, 11.513], [4.709, 1.303, 10.333], [3.726, 2.557, 9.997], [7.661, 3.844, 11.396], [3.836, 9.305, 9.972], [2.628, 7.058, 8.756], [5.298, 7.05, 7.996], [6.586, 6.3, 8.589], [6.928, 8.573, 13.502], [7.691, 7.498, 8.654], [9.293, 6.481, 10.755], [1.378, 5.684, 6.992], [1.053, 1.887, 11.556], [6.974, 7.754, 14.908], [8.908, 2.211, 9.897], [0.531, 0.405, 11.122], [4.754, 1.205, 6.479], [3.985, 2.627, 6.816], [6.085, 9.638, 11.146], [1.376, 2.027, 13.1], [5.816, 10.239, 8.45], [1.142, 0.468, 6.261], [0.074, 3.521, 16.708], [9.658, 3.0, 8.701], [2.127, 8.287, 15.082], [2.437, 2.69, 6.268], [5.362, 5.228, 12.334], [10.167, 6.987, 8.448], [8.793, 5.836, 13.988], [3.99, 4.033, 10.594], [4.37, 8.521, 12.999], [7.506, 3.908, 5.354], [1.562, 8.355, 10.73], [5.157, 10.259, 9.98], [3.308, 9.922, 7.571], [8.481, 4.621, 15.048], [5.055, 7.336, 6.409], [0.547, 9.578, 10.164], [9.084, 7.501, 9.548], [6.517, 5.779, 10.132], [8.706, 1.844, 12.748], [9.545, 8.992, 10.029], [6.855, 5.228, 11.636], [1.452, 8.335, 6.668], [1.031, 9.946, 8.668], [3.037, 7.924, 10.076], [2.243, 2.215, 10.532], [5.306, 8.948, 6.186], [-0.022, 3.218, 11.411], [7.697, 5.939, 12.798], [5.923, 6.235, 5.544], [10.247, 4.506, 8.853], [1.723, 9.815, 7.246], [6.281, 4.722, 6.115], [6.855, 5.044, 7.604], [4.933, 3.802, 6.187], [8.547, 2.899, 7.523], [9.44, 5.187, 6.45], [0.447, 2.175, 8.116], [0.943, 2.064, 6.547], [4.836, 10.209, 7.144], [2.255, 2.441, 14.408], [8.812, 2.717, 11.449], [1.942, 5.238, 18.83], [9.153, 5.017, 17.163], [0.388, 6.045, 24.499], [0.383, 8.487, 24.56], [9.137, 2.099, 24.137], [2.133, 6.094, 22.54], [3.883, 6.044, 24.497], [2.134, 0.846, 22.556], [2.134, 7.34, 24.129], [5.743, 0.984, 20.476], [6.816, 9.874, 20.887], [9.134, 8.819, 22.747], [3.033, 6.292, 16.452], [5.636, 2.099, 24.138], [0.391, 4.626, 20.952], [5.691, 8.074, 20.649], [5.717, 0.315, 13.392], [2.158, 3.624, 20.052], [5.631, 6.098, 22.539], [3.767, 2.129, 13.991], [0.387, 4.681, 23.022], [2.134, 3.564, 22.74], [7.385, 8.487, 24.562], [0.385, 3.243, 24.556], [6.943, 8.631, 16.244], [9.134, 7.342, 24.13], [9.392, 6.996, 18.448], [3.455, 4.812, 20.913], [3.715, 2.08, 19.941], [9.638, 1.759, 18.754], [8.666, 9.489, 18.659], [9.074, 5.995, 20.375], [3.885, 9.933, 23.038], [5.672, 8.467, 18.756], [9.137, 6.094, 22.543], [1.935, 4.549, 16.795], [7.386, 9.935, 23.04], [5.636, 3.569, 22.743], [7.386, 0.801, 24.515], [2.135, 2.096, 24.138], [0.385, 9.933, 23.039], [9.138, 3.565, 22.738], [7.388, 4.681, 23.019], [0.388, 0.8, 24.515], [3.883, 8.485, 24.558], [9.254, 2.888, 20.423], [3.886, 0.799, 24.514], [8.506, 7.134, 14.903], [2.295, 0.505, 18.321], [0.91, 2.102, 20.557], [0.194, 7.333, 20.572], [5.636, 8.823, 22.75], [7.388, 3.244, 24.553], [5.635, 0.85, 22.556], [5.634, 7.341, 24.129], [2.226, 3.993, 14.888], [7.398, 7.92, 18.041], [7.4, 7.112, 20.195], [3.884, 4.68, 23.021], [2.134, 8.819, 22.747], [7.476, 1.934, 20.025], [9.136, 0.846, 22.557], [7.32, 5.95, 17.344], [7.383, 6.046, 24.493], [0.433, 6.094, 16.493], [2.208, 0.512, 20.364], [1.811, 7.855, 18.683], [4.024, 10.169, 20.916], [3.884, 3.242, 24.554], [0.549, 1.51, 17.238], [2.192, 6.578, 20.392], [7.822, 1.363, 17.816], [3.822, 7.504, 20.705], [9.35, 4.406, 19.023], [4.387, 3.385, 17.006], [6.859, 1.01, 15.966], [8.418, 2.34, 14.877], [5.631, 1.109, 18.431], [3.618, 6.945, 14.227], [9.327, 1.031, 16.374], [7.734, 3.256, 17.1], [3.884, 1.718, 17.795], [1.559, 7.635, 16.69], [6.067, 4.618, 16.143], [0.565, 9.863, 20.467], [1.664, 1.539, 15.6], [4.192, 0.715, 16.245], [7.869, 4.459, 20.978], [0.402, 9.158, 17.231], [5.763, 6.613, 14.974], [0.525, 5.499, 11.549], [2.143, 2.886, 18.028], [-0.112, 8.673, 19.062], [10.27, 5.679, 13.415], [5.339, 1.406, 14.835], [6.26, 3.058, 14.573]]}, "notes_on_the_results": {"known_limit": "Where our DFT code holds a lanthanide's 4f shell in the core, it uses pslibrary's PAW files with an added f projector. That projector was set by agreement with VASP, so a repeat in VASP isn't wholly independent. "}, "run_times": ["melt and quench of 2 cells with the learned potential PET-MAD, 64 runs (168 atoms): 2,017 to 6,355 s each on 4 vCPUs (AMD EPYC, Intel Xeon).", "r²SCAN relaxation in our DFT code, 128 runs (168 atoms): 111 to 1,017 s each on 16 vCPUs (AMD EPYC, Intel Xeon).", "HSE06 single point in our DFT code, 4 runs (168 atoms): 610 to 1,222 s each on 16 vCPUs (AMD EPYC, Intel Xeon)."]}